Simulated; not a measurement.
{"subject": "Diffusion of one Mo adatom on 4H-SiC(0001), with one H on each top Si atom", "series": ["Adatoms on 4H-SiC(0001), with one H on each top Si atom, in which the adatom changes"], "substrate": "The cell has C₄₈H₂₄Si₄₈ and one adatom, in 10.65 × 10.65 Å at 120°, and is 26.3 Å high. The slab was cut from the bulk crystal, with 4 bilayers and an H-capped back. The lowest bilayer and its H are held. Its lattice constants are r²SCAN+rVV10's. It ends on a hexagonally stacked bilayer, which is one of this polytype's two sorts of terrace. The clean slab was relaxed in each semilocal method, also from one random shake, which found nothing lower by over 0.02 eV.", "method": {"r²SCAN+rVV10": "Plane-wave PAW in the DFT code, with a cutoff of 510 eV (the middle of a smooth one), 2 × 2 k-points centred on Γ, Gaussian smearing of 0.01 eV extrapolated to zero, and a dipole correction. Spin is collinear, with a free moment. Each site and saddle is converged to 0.03 eV/Å on DFT's own forces, and each saddle's DFT curvature along its path is negative or nearly zero, unless a doubt says otherwise. Forces had an SCF tolerance of 1e-6 eV an atom, which is looser than the default. Each energy had the default, and the program's search for lower electronic states.", "rev-vdW-DF2": "Converged in the same way in the same cell, with a cutoff of 510 eV. r²SCAN+rVV10's points didn't give its barriers, so it had a search of its own, from those paths.", "PBEsol": "Converged in the same way in the same cell, with a cutoff of 510 eV. r²SCAN+rVV10's points didn't give its barriers, so it had a search of its own, from those paths.", "HSE06+D3(BJ)": "Single points on r²SCAN+rVV10's structures, at 510 eV, with the search for lower electronic states. D3 has its published weights, under which its coefficients can jump along a path, so the barriers are HSE06's without it. Only each route's highest saddle was repeated.", "search": "The learned potential PET-MAD-S v1.6.0, corrected to this case's 350 r²SCAN+rVV10 points, proposed the structures. From 6 unlike places it found 8 sites and traced 26 paths between sites. Exchange with the surface's atoms isn't covered. Every energy here is DFT's, but which sites a saddle joins, and the stability of each point in other directions, rest on that corrected potential. Two uncorrected potentials also relaxed starts on and between the surface's caps, and gave no new low site. One more round let routes stop at minima beneath the surface that lie above the lowest site, and gave no clearly lower route on the corrected potential.", "left_out": "The energies have no zero-point or thermal part, and no spin–orbit coupling. The cell is neutral, and the surface has no defects but those named."}, "known_errors": ["Against 87 measured barriers on flat faces, mostly of metals, r²SCAN+rVV10's median error is 26% (0.08 eV), more often too high than too low, which misses our mark of 20%. Between cases that share an adatom or a substrate and differ by over 0.1 eV, it has the right order in 169 of 186 pairs, with a mean error of 47% of the mean difference. The measurements have errors too, and those of different laboratories sometimes differ severalfold. Only 9 of them aren't on metals (Ge(001), Si(001), TiO2(110), graphene), and there the median error is 31% (0.09 eV), or 26% in PBEsol.", "Against 26 measured adsorption energies of metal atoms, nearly all on metals, r²SCAN+rVV10's median error is 26% (0.53 eV; always guessing the measured median gives 15%), and it binds too strongly in 21. That misses our mark of 10%.", "A harder search from other starts, begun on another potential, was made for 19 random cases of this sort (4 slower ones, on the less symmetric faces above all, had not ended, and may do worse). It changed 1 of 18 barriers by over 0.03 eV (+0.12 eV), and 3 more had a value in only one of the searches. Rearranged structures are only met by chance, and it met one over 0.1 eV below the usual search's lowest in 4 of those cases. In one its lowest site was 0.1 eV (3%) lower.", "Thicker or wider slabs of this sort weren't tried with an adatom."], "meanings": "An adsorption energy is from the clean slab and the free atom, and is negative where the atom binds. A barrier for hopping is the highest saddle on the lowest route that was found from the adatom's lowest site to a copy of it, less that site's energy. A structure counts as rearranged, and not as a site, if an atom of the slab has left its place, or if the adatom lies over 2 Å below where it would touch the slab from above (by covalent radii). Hydrogen isn't counted in that height, and at a site the hydrogens may have turned, and one may have left its atom, by up to 4.2 Å.", "doubts": ["Some of these results are doubtful; see the notes after them."], "energies_eV": {"adsorption energy": {"r²SCAN+rVV10": -1.294, "rev-vdW-DF2": -2.081, "PBEsol": -2.613, "HSE06+D3(BJ)": -1.52}}, "not_found": ["r²SCAN+rVV10 has no barrier for hopping in the easiest direction, as it didn't converge on a saddle at the top of the path.", "PBEsol has no barrier for hopping in the easiest direction, as its search ended with no route whose site and highest saddle it had both matched to converged ones.", "The barrier for hopping in the easiest direction isn't given in rev-vdW-DF2, as rev-vdW-DF2's lowest route runs below the site from which it starts, by 0.53 eV on the corrected potential (though DFT converged no well as deep), so the atom may be trapped on the way. That route's top lies 0.20 eV above the site."], "agreement_between_methods": ["The adsorption energy spans 1.319 eV among these 4 methods, or 70% of their mean size.", "They agree on the sign of each energy that more than one of them gives."], "sites_and_saddles_in_r²SCAN+rVV10": {"lowest site": {"nearest_neighbours_A": "1 H at 1.73, 1 H at 1.78, 1 H at 1.79, 1 Si at 2.42, 1 C at 2.49, 1 Si at 2.54, 1 Si at 2.55", "height_over_the_clean_slab's_outermost_atom_A": 0.28, "most_displaced_atom_of_the_slab": "H, by 2.59 Å, with its neighbours 1 Mo at 1.73 Å", "adatom's_Bader_charge_e": 0.73, "adatom's_Hirshfeld_moment_muB": 0.0, "highest_filled_and_lowest_empty_level_at_the_sampled_k_points_from_the_vacuum_eV": {"r²SCAN+rVV10": [-5.44, -3.79], "HSE06+D3(BJ)": [-5.92, -3.46]}, "atoms_around_the_adatom_A": "Mo 0.00 0.00 0.00; H -0.06 0.00 1.73; H 0.95 -1.50 -0.16; H 0.95 1.50 -0.17; Si -1.69 0.00 -1.74; C 0.08 0.00 -2.49; Si 0.96 -1.49 -1.82; Si 0.96 1.49 -1.83; H -1.69 -3.06 -0.26; H -1.69 3.06 -0.26; H 3.64 0.00 -0.26; C -2.59 -1.53 -2.38; C -2.59 1.53 -2.38; C 0.09 -3.06 -2.37; C 0.09 3.07 -2.37; Si -1.69 -3.05 -1.76; Si -1.69 3.06 -1.76; C 2.74 -1.54 -2.38; C 2.74 1.54 -2.38; Si 3.62 0.00 -1.75"}, "other site 1": {"energy_over_the_lowest_site_eV": 0.295, "nearest_neighbours_A": "1 H at 1.72, 1 H at 2.22, 1 Si at 2.51", "height_over_the_clean_slab's_outermost_atom_A": 0.9, "most_displaced_atom_of_the_slab": "H, by 1.86 Å, with its neighbours 1 Mo at 1.72 Å", "adatom's_Bader_charge_e": 0.66, "adatom's_Hirshfeld_moment_muB": 3.64, "cell's_moment_muB": 4.0, "highest_filled_and_lowest_empty_level_at_the_sampled_k_points_from_the_vacuum_eV": {"r²SCAN+rVV10": [-5.07, -3.18]}, "atoms_around_the_adatom_A": "Mo 0.00 0.00 0.00; H -1.37 -0.55 0.89; H 1.69 1.13 -0.90; Si -0.91 -0.34 -2.32; H 1.71 -1.83 -0.91; H -0.92 2.71 -0.89; C 0.86 -0.36 -3.05; Si 1.73 1.17 -2.44; Si 1.74 -1.88 -2.42; H -0.92 -3.44 -0.88; C -1.81 1.19 -3.01; Si -0.93 2.72 -2.39; H -3.58 1.19 -0.89; C -1.81 -1.88 -2.98; C 0.85 2.72 -3.00; H -3.60 -1.89 -0.88"}, "other site 2": {"energy_over_the_lowest_site_eV": 0.308, "nearest_neighbours_A": "1 H at 1.72, 2 H at 2.34, 1 Si at 2.50", "height_over_the_clean_slab's_outermost_atom_A": 0.87, "most_displaced_atom_of_the_slab": "H, by 1.85 Å, with its neighbours 1 Mo at 1.72 Å", "adatom's_Bader_charge_e": 0.66, "adatom's_Hirshfeld_moment_muB": 3.6, "cell's_moment_muB": 4.0, "highest_filled_and_lowest_empty_level_at_the_sampled_k_points_from_the_vacuum_eV": {"r²SCAN+rVV10": [-5.02, -3.2]}, "atoms_around_the_adatom_A": "Mo 0.00 0.00 0.00; H 0.75 1.24 0.92; H -2.06 -0.68 -0.88; H 0.45 -2.13 -0.88; Si 0.49 0.85 -2.30; C -0.39 -0.69 -3.03; Si -2.15 -0.68 -2.40; Si 0.49 -2.20 -2.40; H -2.16 2.40 -0.86; H 3.17 -0.68 -0.86; C -0.38 2.40 -2.97; C 2.28 0.86 -2.97; Si -2.15 2.40 -2.36; Si 3.16 -0.67 -2.35; H 0.50 3.94 -0.86; H 3.17 2.40 -0.86"}, "other site 3": {"energy_over_the_lowest_site_eV": 0.362, "nearest_neighbours_A": "3 H at 1.85, 1 C at 2.35, 1 Si at 2.44, 2 Si at 2.45", "height_over_the_clean_slab's_outermost_atom_A": 0.17, "most_displaced_atom_of_the_slab": "H, by 0.19 Å", "adatom's_Bader_charge_e": 0.42, "adatom's_Hirshfeld_moment_muB": 1.42, "cell's_moment_muB": 2.0, "highest_filled_and_lowest_empty_level_at_the_sampled_k_points_from_the_vacuum_eV": {"r²SCAN+rVV10": [-4.44, -3.08]}, "atoms_around_the_adatom_A": "Mo 0.00 0.00 0.00; H 0.93 -1.60 0.00; H 0.92 1.60 0.00; H -1.85 0.00 0.00; C -0.01 0.00 -2.35; Si 0.88 -1.53 -1.69; Si 0.88 1.54 -1.69; Si -1.78 0.00 -1.69; H 3.56 0.00 -0.16; H -1.79 -3.08 -0.16; H -1.79 3.09 -0.16; C 2.66 -1.54 -2.27; C 0.00 -3.07 -2.27; C 2.66 1.55 -2.27; C -2.67 -1.53 -2.27; C 0.00 3.08 -2.27; C -2.67 1.54 -2.27; Si 3.54 0.00 -1.65; Si -1.78 -3.06 -1.65; Si -1.77 3.07 -1.65; Si 0.00 0.00 -4.19"}}, "in_the_other_searches": {"rev-vdW-DF2": {"lowest site": {"nearest_neighbours_A": "1 H at 1.74, 2 H at 1.79, 1 Si at 2.43, 1 C at 2.50, 2 Si at 2.55", "size_of_the_adatom's_moment_muB": 0.0}, "saddle of the easiest hop": {"nearest_neighbours_A": "1 H at 1.73, 1 H at 1.76, 1 H at 1.85, 1 Si at 2.39, 1 C at 2.43, 1 Si at 2.45, 1 Si at 2.63", "size_of_the_adatom's_moment_muB": 0.0}}, "PBEsol": {"lowest site": {"nearest_neighbours_A": "1 H at 1.73, 2 H at 1.77, 1 Si at 2.43, 1 C at 2.47, 2 Si at 2.52", "size_of_the_adatom's_moment_muB": 0.0}}}, "clean_surface": {"band_edges_on_a_Γ_centred_3x3_mesh_from_the_vacuum_eV": {"r²SCAN+rVV10": [-6.13, -3.29], "HSE06+D3(BJ)": [-6.49, -3.07]}, "the_same_at_the_k_points_of_the_adatom's_runs,_which_can_miss_the_edges": {"r²SCAN+rVV10": [-6.13, -3.29], "HSE06+D3(BJ)": [-6.49, -3.07]}}, "free_atom": {"moment_muB": {"r²SCAN+rVV10": 6.0, "rev-vdW-DF2": 6.0, "PBEsol": 6.0, "HSE06+D3(BJ)": 6.0}}, "notes_on_the_results": {"doubts": ["The search in rev-vdW-DF2 ended with a site or path that DFT hadn't converged and that might change a barrier.", "The search in rev-vdW-DF2 and PBEsol stopped at its limit of paths or time, with rival routes untraced, so a barrier may be too high.", "The search met a structure in which the atom has gone beneath the surface, or displaced or reacted with its atoms, and which is 0.17 eV lower in PBEsol. So any barriers are those of a metastable adatom, and the barrier to that structure, which wasn't calculated, may be lower.", "In r²SCAN+rVV10 and rev-vdW-DF2 a path between sites that is lower than the hop leads down into a rearranged structure, on the corrected potential. It wasn't counted as a hop, so the atom may well sink or react before it hops, and no rates are given.", "At the lowest site one Si–H bond has gone from 1.49 to 3.83 Å, with that H 1.73 Å from the adatom. So the adsorption energy includes a partial or whole reaction with the surface, and a hop may break and remake such bonds.", "For the lowest site, the program warned in HSE06+D3(BJ) that D3's coefficients switch near this geometry, which affects the adsorption energy."]}, "run_times": ["r²SCAN+rVV10 relaxation of a clean slab (120 atoms): 69 s on 16 vCPUs (AMD EPYC).", "search for sites and paths on the learned potential PET-MAD-S v1.6.0 (121 atoms): 1,124 s on 16 vCPUs (AMD EPYC).", "r²SCAN+rVV10 single points that steer the search in the DFT code, 71 runs (121 atoms): 61 to 825 s each on 16 vCPUs (AMD EPYC, AMD EPYC 9755, Intel Xeon, Intel Xeon 6975P-C, Intel Xeon Platinum 8259CL).", "search for sites and paths on the learned potential PET-MAD-S v1.6.0, corrected to the DFT points so far, 38 runs (121 atoms): 1,903 to 13,733 s each on 16 vCPUs (AMD EPYC, Intel Xeon).", "r²SCAN+rVV10 points that settle a minimum, and its search for lower states, in the DFT code, 16 runs (121 atoms): 317 to 2,992 s each on 16 vCPUs (AMD EPYC, Intel Xeon, Intel Xeon 6975P-C, Intel Xeon Platinum 8259CL).", "r²SCAN+rVV10 points that settle a saddle, and its search for lower states, in the DFT code, 12 runs (121 atoms): 140 to 1,871 s each on 16 vCPUs (AMD EPYC, AMD EPYC 9755, Intel Xeon).", "search for sites between the caps, on the learned potential PET-MAD-S v1.6.0 (121 atoms): 118 s on 16 vCPUs (AMD EPYC).", "search for sites between the caps, on the learned potential PET-OMat-S v1.0.0 (121 atoms): 68 s on 16 vCPUs (AMD EPYC).", "r²SCAN+rVV10 single point of a clean slab, with the search for lower states, in the DFT code (120 atoms): 82 s on 16 vCPUs (AMD EPYC).", "r²SCAN+rVV10 states of a free atom in the DFT code (1 atoms): 32 s on 8 vCPUs (AMD EPYC).", "r²SCAN+rVV10 single point of a clean slab, for its band edges, in the DFT code (120 atoms): 12 s on one H200.", "rev-vdW-DF2 relaxation of a clean slab, 2 runs (120 atoms): 32 to 186 s each on 16 vCPUs (Intel Xeon, Intel Xeon 6975P-C).", "rev-vdW-DF2 single point of a clean slab, with the search for lower states, in the DFT code (120 atoms): 129 s on 16 vCPUs (Intel Xeon).", "rev-vdW-DF2 states of a free atom in the DFT code (1 atoms): 24 s on 8 vCPUs (AMD EPYC).", "rev-vdW-DF2 points that settle a minimum, and its search for lower states, in the DFT code, 8 runs (121 atoms): 333 to 838 s each on 16 vCPUs (AMD EPYC, AMD EPYC 9755, Intel Xeon, Intel Xeon 6975P-C).", "rev-vdW-DF2 single points that steer the search in the DFT code, 42 runs (121 atoms): 82 to 440 s each on 16 vCPUs (AMD EPYC, AMD EPYC 9755, Intel Xeon, Intel Xeon 6975P-C, Intel Xeon Platinum 8259CL, Intel Xeon Platinum 8375C, Intel Xeon Platinum 8488C).", "rev-vdW-DF2 points that settle a saddle, and its search for lower states, in the DFT code, 8 runs (121 atoms): 218 to 1,480 s each on 16 vCPUs (AMD EPYC 9755, Intel Xeon, Intel Xeon 6975P-C, Intel Xeon Platinum 8375C).", "rev-vdW-DF2 single points that steer the search in the DFT code, 28 runs (121 atoms): 14 to 33 s each on one H100.", "rev-vdW-DF2 points that settle a saddle, and its search for lower states, in the DFT code, 14 runs (121 atoms): 41 to 98 s each on one H100.", "rev-vdW-DF2 points that settle a minimum, and its search for lower states, in the DFT code, 4 runs (121 atoms): 51 to 85 s each on one H100.", "PBEsol relaxation of a clean slab, 2 runs (120 atoms): 14 to 62 s each on 16 vCPUs (AMD EPYC, Intel Xeon 6975P-C).", "PBEsol single point of a clean slab, with the search for lower states, in the DFT code (120 atoms): 102 s on 16 vCPUs (Intel Xeon).", "PBEsol states of a free atom in the DFT code (1 atoms): 13 s on 8 vCPUs (AMD EPYC).", "PBEsol points that settle a minimum, and its search for lower states, in the DFT code, 5 runs (121 atoms): 220 to 726 s each on 16 vCPUs (AMD EPYC 9755, Intel Xeon, Intel Xeon 6975P-C).", "PBEsol single points that steer the search in the DFT code, 24 runs (121 atoms): 56 to 383 s each on 16 vCPUs (AMD EPYC, AMD EPYC 9755, Intel Xeon, Intel Xeon 6975P-C, Intel Xeon Platinum 8259CL).", "PBEsol points that settle a saddle, and its search for lower states, in the DFT code, 4 runs (121 atoms): 174 to 263 s each on 16 vCPUs (AMD EPYC 9755).", "PBEsol single points that steer the search in the DFT code, 21 runs (121 atoms): 11 to 33 s each on one H100.", "PBEsol points that settle a minimum, and its search for lower states, in the DFT code, 9 runs (121 atoms): 47 to 103 s each on one H100.", "PBEsol points that settle a saddle, and its search for lower states, in the DFT code, 14 runs (121 atoms): 33 to 138 s each on one H100.", "HSE06+D3(BJ) single point of a clean slab, with the search for lower states, in the DFT code (120 atoms): 382 s on 32 vCPUs (AMD EPYC).", "HSE06+D3(BJ) states of a free atom in the DFT code (1 atoms): 25 s on 8 vCPUs (AMD EPYC).", "HSE06+D3(BJ) single point of a clean slab, for its band edges, in the DFT code (120 atoms): 96 s on 32 vCPUs (AMD EPYC 9755).", "HSE06+D3(BJ) single points, with the search for lower states, in the DFT code (121 atoms): 28 s on one H100."]}